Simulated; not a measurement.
{"formula": "Na4Pa3NpN8", "space_group": "R-3m", "property": "band gap", "method": {"name": "HSE06, without phonons or spin–orbit coupling", "program": "dft", "known_error": "We have no test on such magnets, and in our tests on four magnetic dioxides of actinides HSE06 missed the measured gap by 0.3 eV on average."}, "notes": ["Whether the gap is direct is left open, since the calculated cell is nearly 4 copies of a smaller one, whose bands it folds together.", "Spin–orbit coupling, which is left out, splits a partly filled f shell, and may change this gap markedly.", "The remaining notes are on the crystal's structure and ground state.", "Few compounds of Pa have been made, so a missing competing phase is likelier than usual.", "A partly filled 5f shell has several states in r²SCAN, and a calculation can end in one that is up to 0.1 eV per atom above the lowest, with another gap and another ranking of the magnetic orders.", "The ground state's moments on neptunium are the spins alone, without the orbital moments that spin–orbit coupling brings. The real moments on neptunium, and their order, may be quite different, or they may vanish.", "r²SCAN puts the filled 5f levels of neptunium too high and the empty ones too low, so the real gap may be much wider than r²SCAN's.", "r²SCAN can choose the wrong magnetic order, or give one to a crystal that really has none."], "caution": "The crystal's structure or ground state is in some doubt; see the notes after the results.", "values": {"band_gap_eV": 2.18, "gap_type": null, "least_direct_gap_eV": null, "band_gap_with_spin_orbit_eV": null}, "structure": {"cell": {"a": 7.116, "c": 16.859}, "sites": [["Na", "3a", 0, 0, 0], ["Na", "9e", 0.5, 0, 0], ["Pa", "9d", 0.5, 0, 0.5], ["Np", "3b", 0, 0, 0.5], ["N", "6c", 0, 0, 0.2279], ["N", "18h", 0.1651, 0.8349, 0.5611]], "relaxed_in": "r²SCAN", "starting_structure": "a calculated one from the Alexandria database"}, "ground_state": {"method": "r²SCAN", "program": "dft", "energy_above_hull_meV_per_atom": 19, "band_gap_eV": 0.92, "band_gap_with_spin_orbit_eV": 0.73, "magnetic_order": "ferromagnetic", "kind_of_order_is_decided_in_this_method": false}, "notes_on_the_results": {"notes": ["HSE06 with spin–orbit coupling isn't set up here for magnets. The change that the coupling makes in r²SCAN would leave a gap of 2.00 eV, but what it does to this partly filled shell there needn't hold in HSE06.", "The remaining notes are on the crystal's structure and ground state.", "A distortion to a lower symmetry strains the crystal by up to 1.0% and shifts atoms by up to 0.07 Å, which is averaged out in the structure that is given."]}, "run_times": {"this_property": ["HSE06 single point with band energies, 2 runs (16 atoms, 3×3×3 k-mesh, bands at 5 k-points, spin-polarised): 5.1 to 5.2 min each on 16 vCPUs (Intel Xeon).", "PBEsol+U single point, 2 runs (16 atoms, 12 k-points, spin-polarised): 12 to 46 s each on 4 vCPUs (Intel Xeon).", "PBEsol+U search for the lowest filling of the orbitals (16 atoms, 12 k-points, spin-polarised, light settings): 42 s on 4 vCPUs (Intel Xeon).", "Together these used 2.9 vCPU-hours."]}}